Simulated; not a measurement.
{"film": "amorphous Al₂SiO₅", "guest": "Pb", "charge": "+2", "method": "Plane-wave PAW DFT in our DFT code, at Γ, in fixed periodic cells with one added atom of the guest. Many starts were proposed by a learned potential, and r²SCAN found every structure here, with a cutoff of 330 eV, coarse grids and a held total spin. Energies are single points at those structures, with a free spin and the program's search for lower electronic states, in r²SCAN, r²SCAN+rVV10 and PBEsol at 570 eV, and in HSE06 and DD-PBE0 at 510 eV. (The cutoffs are smooth, and the program's warnings quote their upper ends, 10% higher.) Another method may prefer another site, spin or path than r²SCAN's. DD-PBE0 is PBE0 with 1/ε∞ of exact exchange, here 0.39. A full shell with a wide gap was tested for a magnetic state only in r²SCAN. There is no spin–orbit coupling, and no thermal or zero-point term. A cell's highest filled and lowest empty Kohn–Sham levels are given where they lie at the guest, shifted for its images, which can put them outside the gap.", "cells": "The film is modelled by 6 periodic cells, with no surface, which were chosen from 8 for a low energy, a wide gap and few dangling bonds. First the learned potential PET-MAD-S 1.6 quenched them from the melt at a median rate of about 70 K/ps, with springs to keep hot anions from pairing. r²SCAN, in an earlier build of our DFT code, then aged each by keeping whichever of over 100 local disturbances lowered it, and r²SCAN+rVV10 relaxed it to zero stress. This record uses 2 of them.", "check_against_measurements": "This film and charge haven't been checked. In the method's main check, which it missed, singly charged ions' barriers in SiO₂ and As₂Se₃ were about a quarter too low. Six looser comparisons were from 56% too low to 31% too high, and four disputed or doubtful measurements were missed by factors of 2 to 9.", "known_errors": "Cells' barriers scatter by a median 21% of their mean. A missed chain leaves a barrier too high, and a missed site too low. Searched twice as hard from another seed, 11 barriers under 2.8 eV moved by a mean of 7% (37% at worst). Higher ones are usually too high: 11 moved by a mean of 12% (39% at worst), mostly downwards. The RPA, at r²SCAN's structures, differed from 113 full shells' barriers by a mean of 4%, and VASP's r²SCAN from 14 barriers by 1%. In cells four times as large, 9 barriers at charge +1 moved by a mean of 1.4%, and 3 other saddles weren't found again. Real films have rarer and deeper traps, and other defects, than a few small cells do.", "film_alone": {"atoms_in_a_cell": {"Al": 28, "O": 70, "Si": 14}, "density_g_per_cm3": 2.85, "r²SCAN_permittivity_at_Γ_as_a_median_of_three_cells": {"static": 6.53, "optical": 2.55}, "gap_at_Γ_eV": {"r²SCAN": 4.64, "r²SCAN+rVV10": 4.55, "PBEsol": 3.92, "HSE06": 5.75, "DD-PBE0": 7.94}}, "definitions": "A cell's barrier is the highest top on the lowest chain of hops found that takes the guest from its lowest site to a site at least 10 Å away, and counts from the lowest site. The search, in r²SCAN, pulled the guest from the low sites in many directions, ran elastic bands between some of them, converged the saddles that mattered, and relaxed to both sides of each. The other methods were run only at the first site and r²SCAN's one or two highest tops, so they can miss their own highest. It's that atom's own barrier, with no field and no other defect. The charge is the whole cell's, and the barrier has no correction for its images. The film's strain energy is that of its atoms as they stand, with the guest taken away, over the untouched film. Its lasting change compares the last site with the first, each emptied and relaxed. Two of the film's atoms count as bonded up to 0.33 Å over their covalent radii's sum, unless both are Si, Ge, B or P and they share two or more N, O or C neighbours. A bond is listed as broken or made only if their distance also changes by over 0.5 Å, and a metal's contacts with metals, Si or Ge aren't listed.", "this_charge's_mean_energy_over_the_stablest_at_mid-gap_eV": {"r²SCAN": 0.0, "HSE06": 0.0}, "mean_barrier_eV": {"r²SCAN": 3.63, "r²SCAN+rVV10": 3.64, "PBEsol": 3.44, "HSE06": 3.58, "DD-PBE0": 3.64}, "methods_spread_percent_of_r²SCAN's": 6, "methods_agree_on_the_cells'_order": true, "rates": {"about": "log₁₀ of the rate a second of such a move, from each method's mean barrier, with an assumed prefactor of 10¹³ a second, no field, and the film and the charge unchanged. An error of 0.2 eV is 1.5 powers of ten at 400 °C.", "100 °C": {"r²SCAN": -36.0, "r²SCAN+rVV10": -36.2, "PBEsol": -33.5, "HSE06": -35.4, "DD-PBE0": -36.2, "r²SCAN's_slowest_and_fastest_cells": [-38.8, -33.3]}, "400 °C": {"r²SCAN": -14.2, "r²SCAN+rVV10": -14.3, "PBEsol": -12.8, "HSE06": -13.8, "DD-PBE0": -14.3, "r²SCAN's_slowest_and_fastest_cells": [-15.7, -12.7]}}, "by_cell": {"cell 1": {"search": "4 paths that a learned potential proposed, 302 pulls (14 of them drawing together atoms of the film that had lost a bond) and 3 bands met 85 sites and 33 converged saddles, in 11,405 force calls, of which the last 7,462 gained little or nothing.", "barrier_eV": {"r²SCAN": 3.84, "r²SCAN+rVV10": 3.87, "PBEsol": 3.77, "HSE06": 3.72, "DD-PBE0": 3.82}, "r²SCAN": {"lowest_site": {"film's_bonds_changed": {"broken": {"Al–O": 3}, "made": {"Al–O": 2, "Si–O": 1}}, "neighbours_Å": "O 2.29, O 2.39, O 2.49, O 2.64", "guest's_Bader_charge_e": 1.44, "cell's_moment_μB": 0, "film's_strain_energy_eV": 1.82, "atoms_within_3.6_Å_of_the_guest_xyz": "O -0.14 1.92 1.24; O 2.10 -0.30 1.09; O 0.59 2.01 -1.35; O 1.01 -2.35 -0.64; O 0.53 -1.94 2.10; O -2.92 -0.10 -0.18; O -1.56 0.73 -2.48; O -1.99 -0.89 2.18; Si -0.16 1.55 -2.72; Al 0.77 3.07 0.14; O -1.66 -1.86 -2.00; Si -1.07 -2.27 2.03; Al -0.72 -3.02 -0.94; Al 2.17 -2.25 0.94; O 0.62 0.12 -3.22; O -1.44 -2.89 0.61; Si -0.08 1.84 2.92; O 0.62 0.55 3.42; Si -3.29 -0.40 1.37"}, "highest_top": {"distance_from_the_lowest_site_Å": 11.3, "film's_bonds_changed_since_then": {"broken": {"Al–O": 3, "Si–O": 1}, "made": {"Al–O": 5}}, "neighbours_Å": "O 2.34, O 2.37, O 2.38", "guest's_Bader_charge_e": 1.46, "cell's_moment_μB": 0, "lowest_empty_level": {"over_the_film's_valence_edge_eV": 2.86, "share_on_the_guest": 0.47}, "film's_strain_energy_eV": 2.83, "atoms_within_3.6_Å_of_the_guest_xyz": "O -2.01 0.10 1.19; O 0.67 -0.99 2.04; O -0.21 0.14 -2.37; O -1.76 -2.09 -0.31; O 2.26 0.57 -1.52; O 2.43 -1.42 0.07; Si 1.05 1.27 -2.28; O 0.47 2.50 -1.39; Si 1.61 -2.07 1.29; O -0.73 1.72 2.27; Al -0.46 -0.02 2.98; Si -2.83 -1.15 0.50; O 0.66 -3.18 0.55; Al -2.30 1.99 1.38; Si 3.16 -0.79 -1.25"}, "hops": [{"top_eV": 2.49, "neighbours_at_the_top_Å": "O 2.26, O 2.38, O 2.40, O 2.44, O 2.60", "next_site_eV": 1.73, "neighbours_there_Å": "O 2.38, O 2.42, O 2.55, O 2.55, O 2.72", "guest_moves_Å": 4.2, "film's_largest_move_Å": 1.2, "lesser_sites_passed": 2}, {"top_eV": 2.42, "neighbours_at_the_top_Å": "O 2.40, O 2.49, O 2.50, O 2.51, O 2.54", "next_site_eV": 1.12, "neighbours_there_Å": "O 2.37, O 2.50, O 2.52, O 2.54, O 2.56", "guest_moves_Å": 0.0, "film's_largest_move_Å": 1.6}, {"top_eV": 1.65, "neighbours_at_the_top_Å": "O 2.42, O 2.50, O 2.51, O 2.52, O 2.53", "next_site_eV": 0.9, "neighbours_there_Å": "O 2.37, O 2.47, O 2.52, O 2.54, O 2.67", "guest_moves_Å": 0.1, "film's_largest_move_Å": 1.2}, {"top_eV": 2.46, "neighbours_at_the_top_Å": "O 2.39, O 2.42, O 2.50, O 2.58, O 2.58", "next_site_eV": 1.81, "neighbours_there_Å": "O 2.17, O 2.38, O 2.55, O 2.65, O 2.67, O 2.72, Al 2.83", "guest_moves_Å": 3.5, "film's_largest_move_Å": 1.1, "lesser_sites_passed": 3}, {"top_eV": 3.81, "neighbours_at_the_top_Å": "O 2.38, O 2.40, O 2.46, O 2.59, Al 2.67, O 2.70", "next_site_eV": 0.29, "neighbours_there_Å": "O 2.39, O 2.52, O 2.59, O 2.60, O 2.62", "guest_moves_Å": 6.1, "film's_largest_move_Å": 0.8, "lesser_sites_passed": 3}, {"top_eV": 3.84, "neighbours_at_the_top_Å": "O 2.34, O 2.37, O 2.38", "next_site_eV": 0.49, "neighbours_there_Å": "O 2.32, O 2.42, O 2.55, O 2.64, O 2.67", "guest_moves_Å": 5.2, "film's_largest_move_Å": 0.6}], "film's_bonds_changed_at_the_end": {"broken": {"Al–O": 2, "Si–O": 1}, "made": {"Al–O": 3}}, "lasting_change_in_the_film_eV": 0.0}}, "cell 2": {"search": "4 paths that a learned potential proposed, 322 pulls (12 of them drawing together atoms of the film that had lost a bond) and 6 bands met 84 sites and 29 converged saddles, in 11,232 force calls, of which the last 7,100 gained little or nothing.", "barrier_eV": {"r²SCAN": 3.43, "r²SCAN+rVV10": 3.4, "PBEsol": 3.11, "HSE06": 3.43, "DD-PBE0": 3.46}, "r²SCAN": {"lowest_site": {"film's_bonds_changed": {"broken": {"Si–O": 1}, "made": {"Si–O": 1}}, "neighbours_Å": "O 2.23, O 2.49, O 2.68", "guest's_Bader_charge_e": 1.46, "cell's_moment_μB": 0, "lowest_empty_level": {"over_the_film's_valence_edge_eV": 3.37, "share_on_the_guest": 0.44}, "film's_strain_energy_eV": 2.26, "atoms_within_3.6_Å_of_the_guest_xyz": "O 1.29 -0.48 -1.75; O 0.00 -2.36 0.78; O 1.78 -0.91 1.79; O -0.26 2.69 0.57; O -2.50 1.13 0.49; O -2.40 -0.13 -1.74; Si 1.42 -2.47 1.55; Al -1.95 2.80 0.80; Al 0.57 -0.72 -3.39; Al -1.67 -2.91 1.07; O -2.95 -1.67 0.99; Al -3.20 -0.01 1.59; O 1.63 2.04 2.45"}, "highest_top": {"distance_from_the_lowest_site_Å": 4.2, "film's_bonds_changed_since_then": {"broken": {"Al–O": 3, "Si–O": 1}, "made": {"Al–O": 3, "Si–O": 1}}, "neighbours_Å": "O 2.20, O 2.39, O 2.44, O 2.51, O 2.53", "guest's_Bader_charge_e": 1.36, "cell's_moment_μB": 0, "highest_filled_level": {"over_the_film's_valence_edge_eV": -0.64, "share_on_the_guest": 0.07}, "film's_strain_energy_eV": 5.3, "atoms_within_3.6_Å_of_the_guest_xyz": "O 0.10 0.58 2.12; O 2.24 -0.48 0.68; O 1.55 1.87 -0.23; O 0.47 -2.18 1.13; O -1.07 2.30 -0.12; Si 2.88 0.81 -0.09; Al -2.56 1.57 0.46; Si 0.34 3.00 -0.47; Al -1.31 -2.33 1.60; Si 2.00 -1.75 1.67; O -2.73 -1.49 0.44; O -1.88 -1.67 -1.93; O -2.90 0.72 -1.11; O -2.54 0.79 2.01; Si -3.03 -0.96 -1.11; O 1.11 0.72 -3.12; Al -1.16 1.32 3.01"}, "hops": [{"top_eV": 1.78, "neighbours_at_the_top_Å": "O 2.18, O 2.40, O 2.57", "next_site_eV": 0.96, "neighbours_there_Å": "O 2.27, O 2.34, O 2.57, O 2.61, O 2.65", "guest_moves_Å": 3.3, "film's_largest_move_Å": 0.6}, {"top_eV": 2.74, "neighbours_at_the_top_Å": "O 2.47, O 2.54, O 2.59, O 2.69, O 2.69, O 2.71", "next_site_eV": 0.58, "neighbours_there_Å": "O 2.57, O 2.57, O 2.62, O 2.65", "guest_moves_Å": 1.9, "film's_largest_move_Å": 2.0, "lesser_sites_passed": 2}, {"top_eV": 3.43, "neighbours_at_the_top_Å": "O 2.20, O 2.39, O 2.44, O 2.51, O 2.53", "next_site_eV": 1.9, "neighbours_there_Å": "O 2.31, O 2.38, O 2.50, O 2.66", "guest_moves_Å": 5.2, "film's_largest_move_Å": 2.3, "lesser_sites_passed": 3}, {"top_eV": 2.76, "neighbours_at_the_top_Å": "O 2.15, O 2.43, O 2.45, O 2.48", "next_site_eV": 2.39, "neighbours_there_Å": "O 2.25, O 2.32, O 2.38, O 2.50, O 2.67", "guest_moves_Å": 0.2, "film's_largest_move_Å": 2.5, "lesser_sites_passed": 4}, {"top_eV": 3.36, "neighbours_at_the_top_Å": "O 2.36, O 2.37, O 2.41, O 2.54, O 2.62", "next_site_eV": 1.01, "neighbours_there_Å": "O 2.23, O 2.37, O 2.56, O 2.66", "guest_moves_Å": 3.0, "film's_largest_move_Å": 1.5, "lesser_sites_passed": 1}, {"top_eV": 1.95, "neighbours_at_the_top_Å": "O 2.41, O 2.44, O 2.52, O 2.60", "next_site_eV": 1.22, "neighbours_there_Å": "O 2.33, O 2.44, O 2.56, O 2.60", "guest_moves_Å": 2.9, "film's_largest_move_Å": 1.3}], "film's_bonds_changed_at_the_end": {"broken": {"Si–O": 1}, "made": {"Si–O": 1}}, "lasting_change_in_the_film_eV": -0.92}}}, "run_times": ["further relaxations at one charge, in r²SCAN at the searches' cutoff, in our DFT code, 2 runs (113 atoms): 58 to 86 s each on one H100.", "a stretch of the search for hops, in r²SCAN at the searches' cutoff, in our DFT code, 4 runs (113 atoms): 282 to 773 s each on one H100.", "searches for saddles and their ends with a learned potential, and not DFT, 4 runs (113 atoms): 412 to 464 s each on one shared H100.", "saddles from proposed paths, in r²SCAN at the searches' cutoff, in our DFT code, 2 runs (113 atoms): 85 to 113 s each on one H100.", "single points in r²SCAN, with the search for lower states, in our DFT code, 7 runs (112 to 113 atoms): 53 to 392 s each on 8 vCPUs (AMD EPYC 9755).", "single points in r²SCAN, then r²SCAN+rVV10, then PBEsol, with the search for lower states, in our DFT code, 6 runs (113 atoms): 63 to 95 s each on 8 vCPUs (AMD EPYC 9755).", "single points in HSE06, then DD-PBE0, with the search for lower states, in our DFT code, 6 runs (113 atoms): 14 to 32 s each on one H100.", "relaxations of the film with the guest taken out, in r²SCAN at the searches' cutoff, in our DFT code, 2 runs (112 atoms): 152 to 158 s each on 4 vCPUs (AMD EPYC 9755)."]}